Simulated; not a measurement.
{"formula": "Cs3Ag2Br2Cl3", "space_group": "I4/mmm", "property": "refractive index and optical absorption", "method": {"name": "r²SCAN+rVV10 by independent particles, moved to HSE06's gap, without excitons, local fields, phonons or spin–orbit coupling", "program": "dft", "known_error": "In our tests on 54 crystals with direct gaps over 1.2 eV, it missed the refractive index measured below the gap by 3% on average, while Abbe numbers were about a quarter too high, and absorption near the edge was often only half the measured."}, "notes": ["The onsets share the error of HSE06's gap. In our tests on 80 compounds of Cu or Ag, HSE06 missed the measured gap by 0.35 eV on average, and was usually too narrow.", "The remaining notes are on the crystal's structure and ground state.", "r²SCAN+rVV10 puts Cu's and Ag's filled d levels too high, so such a compound's gap is typically 1 to 2 eV too narrow, and can close."], "values": {"refractive_index_at_long_wavelengths": 1.73, "electronic_permittivity": 2.99, "refractive_index_at_589_nm": 1.76, "refractive_index_at_589_nm_by_polarisation": {"across c": 1.77, "along c": 1.74}, "birefringence_at_long_wavelengths": 0.021, "birefringence_at_589_nm": 0.028, "abbe_number": 30, "onset_of_direct_absorption_at_1_per_μm_eV": 4.13, "onset_above_band_gap_eV": 1.02, "onset_of_direct_absorption_at_10_per_μm_eV": 5.22, "direct_absorption_at_589_nm_per_μm": 0, "efficiency_of_an_ideal_solar_cell_0.5_μm_thick_by_direct_absorption_percent": 0.0}, "structure": {"cell": {"a": 5.143, "c": 27.223}, "sites": [["Cs", "2a", 0, 0, 0], ["Cs", "4e", 0, 0, 0.3642], ["Ag", "4e", 0, 0, 0.2124], ["Br", "4d", 0, 0.5, 0.25], ["Cl", "2b", 0, 0, 0.5], ["Cl", "4e", 0, 0, 0.1206]], "relaxed_in": "r²SCAN+rVV10", "starting_structure": "a calculated one from the Alexandria database"}, "ground_state": {"method": "r²SCAN+rVV10", "program": "dft", "energy_above_hull_meV_per_atom": 39, "magnetic_order": "none"}, "notes_on_the_results": {"notes": ["Every transition is moved up by 0.87 eV, which makes the least direct gap 3.98 eV, as in HSE06. The band gap in HSE06 is 3.11 eV, and without phonons nothing is absorbed between the two.", "The transition across r²SCAN+rVV10's least direct gap, at Γ, is weak: its Kane energy 2|p|²/m is 0.65 eV, as a mean over polarisations (0.00 across c and 2.0 along c). The first transition at that point whose mean Kane energy is 1 eV or more lies 0.34 eV higher.", "Some polarisation reaches 1 per μm at 4.04 eV, and at 4.14 eV all of them do, a spread of 0.10 eV. By axis, it is first reached at 4.14 eV across c and 4.04 eV along c.", "Up to 11 eV, the mean ε₂, smoothed by 0.1 eV, has peaks of 3.5 at 8.1 eV and 2.9 at 10.4 eV.", "Sunlight (AM1.5G) offers 1.3 mA/cm² above the band gap of 3.11 eV, of which a film 500 nm thick on a mirror, with no reflection at its front, absorbs 0.0 by direct transitions. With only the radiative loss of a perfect absorber with that gap, a film's efficiency would be 0.0%. With so indirect a gap a real film also absorbs with a phonon's help, as silicon does, and could be far more efficient."]}, "run_times": {"this_property": ["HSE06 single point with band energies (10 atoms, 25 k-points, bands at 3 k-points): 14 s on 16 vCPUs (Intel Xeon).", "r²SCAN+rVV10 single point with independent-particle optics (10 atoms, 49 k-points, 112 bands, k·p interpolation between the k-points): 67 s on 4 vCPUs (Intel Xeon).", "r²SCAN+rVV10 single point with independent-particle optics (10 atoms, 49 k-points, 1 k-point for the optics, 25 empty bands): 36 s on 4 vCPUs (Intel Xeon).", "Together these used 11 vCPU-minutes."]}}